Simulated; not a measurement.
{"formula": "ZrCr2", "space_group": "I4_1/amd", "property": "the elastic constants, and the bulk, shear and Young's moduli, in HSE06", "method": {"name": "small strains in HSE06, starting from the crystal as relaxed in HSE06", "program": "dft", "run_in": "HSE06", "in_general": "The crystal is relaxed in HSE06, with D3 dispersion if its ground state is in HSE06+D3 or has layers, chains or molecules, and strained slightly along each independent direction, in its magnetic order. Each cell's atoms are relaxed on a coarse k-mesh, and r²SCAN's change of stress on a fine one corrects for that, except in magnetic, correlated or nearly gapless insulators. The moduli are Hill's means at 0 K. The DFT code relaxes the crystal and each strained cell's atoms, and gives the stresses. Our own scripts combine them and fit the constants.", "caveats": ["Those differ slightly, which adds to the error of any difference between the runs, and can by itself fail a check."]}, "caution": "Some of these results are doubtful; see the notes after them.", "values": {"bulk_modulus_in_HSE06_in_GPa": null, "shear_modulus_in_HSE06_in_GPa": null, "Young's_modulus_in_HSE06_in_GPa": null}, "structure": {"origin_choice": 2, "cell": {"a": 5.509, "c": 7.146}, "sites": [["Zr", "4a", 0, 0.75, 0.125], ["Cr", "8d", 0, 0, 0.5]], "relaxed_in": "HSE06", "starting_structure": "a measured one from the Crystallography Open Database"}, "notes_on_the_results": {"notes": ["There are no reliable elastic constants in HSE06. A strained cell lies 2.1 meV per atom lower than it would if its stress were linear in the strain, so the stresses give no reliable elastic constants. That can happen where a strain lets an open shell's orbitals or spins settle into another state, or where the crystal is near an instability.", "A linear fit to the stresses all the same gives, in GPa, C₁₁ = 145, C₁₂ = 89.5, C₁₃ = 44.3, C₃₃ = 135, C₄₄ = 31.5, C₆₆ = 39.7 (atoms relaxed under strains of about 2%, x along a and y in the plane of a and b). Hill's mean of those gives a bulk modulus of 85.9 GPa and a shear modulus of 36.0 GPa. These numbers may be far off, and don't count as results."]}, "run_times": {"this_calculation": ["r²SCAN relaxation in a fixed cell for the elastic constants, 5 runs (6 atoms, 13×13×13 k-mesh, spin-polarised): from 45 s (1 step) to 3.6 min (3 steps) on 16 vCPUs, summing to 11 min.", "HSE06 relaxation in a fixed cell for the elastic constants, 5 runs (6 atoms, 5×5×5 k-mesh, spin-polarised): from 67 s (1 step) to 4.4 min (5 steps) on 16 vCPUs, summing to 17 min.", "r²SCAN single point for the elastic constants, 9 runs (6 atoms, spin-polarised): from 12 s to 30 s (both of those: 6×6×6 k-mesh) on 4 vCPUs (Intel Xeon), summing to 2.7 min.", "r²SCAN single point for the elastic constants, 5 runs (6 atoms, 13×13×13 k-mesh, spin-polarised): 22 to 83 s each on 16 vCPUs, summing to 5.1 min.", "HSE06 single point for the elastic constants, 4 runs (6 atoms, 6×6×6 k-mesh, spin-polarised): 96 s to 5.8 min each on 16 vCPUs, summing to 13 min.", "Together these used 12 vCPU-hours."]}}